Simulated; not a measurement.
{"formula": "CrPd6Ga", "space_group": "P4/mmm", "property": "magnetic moments under pressure", "method": {"name": "r²SCAN, from cells of slightly less and more volume with the shape and atoms relaxed, at 0 K", "program": "dft", "known_error": "In our tests of r²SCAN on three strongly magnetic metals, the net moment's fall with pressure was within 12% of the measured one in two of them, but three times too small in YFe₂, and in 29 crystals whose d ln m/d ln V was 1 or more, another meta-GGA found no magnetic order in half, and typically differed by a factor of two in the rest."}, "notes": ["The remaining notes are on the crystal's structure and ground state.", "r²SCAN puts the magnetic metals Cr, Fe and Co too low in energy beside many of their compounds, so one that has been made can seem unstable, most of all where that element is among its competing phases.", "r²SCAN can give a metal moments that are too large, or that the real one lacks, and can choose the wrong order."], "values": {"log_moment_slope_with_log_volume": 0.8, "hydrostatic_bulk_modulus_GPa": 172}, "structure": {"cell": {"a": 3.894, "c": 7.736}, "sites": [["Cr", "1a", 0, 0, 0], ["Pd", "1c", 0.5, 0.5, 0], ["Pd", "1d", 0.5, 0.5, 0.5], ["Pd", "4i", 0, 0.5, 0.2513], ["Ga", "1b", 0, 0, 0.5]], "relaxed_in": "r²SCAN", "starting_structure": "a calculated one from the Alexandria database"}, "ground_state": {"method": "r²SCAN", "program": "dft", "energy_above_hull_meV_per_atom": 29, "magnetic_order": "antiferromagnetic"}, "notes_on_the_results": {"notes": ["With 2% less and more volume (steps of 0.02 in ln V), and the shape and atoms relaxed, in the same magnetic order, the pressure changes by +3.62 and −3.25 GPa, which is a bulk modulus of 172 GPa. Each 1% of volume changes a by 0.33% and c by 0.33%.", "The integral of the spin density's size, which is 0.49 μB per atom, changes by −1.62% when squeezed and by +1.57% when stretched, so d ln m/d ln V is 0.80."]}, "run_times": {"this_property": ["r²SCAN relaxation in a fixed cell, 7 runs (16 atoms, 392 k-points, spin-polarised): from 17 s (1 step) to 38 s (3 steps) on 16 vCPUs (AMD EPYC), summing to 3.3 min."]}}